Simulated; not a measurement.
{"series": "Sb on Li's site in different crystals", "what_changes": "the host, in order of its band gap", "about": "These values are gathered from the members' own records, and the series may have further members that aren't given here. A pair of members is compared in the methods that have both. The methods disagree on it if two put it in opposite orders, each by more than any stated margin, and it's otherwise too close to tell if one is within that margin. Signs are counted likewise. A percentage is null where the mean size is within the margin. Agreement between methods doesn't show that they're right.", "quantities": [{"quantity": "formation energy from the elements at 0 K, with the Fermi level in mid-gap, in eV", "methods_and_checks": ["The guest comes from its element at 0 K, and any atom that it replaces returns to its own, so no compound limits their chemical potentials. The Fermi level is in the middle of HSE06's gap, and each method has its own lowest charge there. The elements have r²SCAN's structures and magnetic orders in each method, but for weak moments and moves worth under 0.05 eV, and any change that r²SCAN found in a larger supercell is added in each. Unless it's noted otherwise, the r²SCAN and rev-vdW-DF2 values are VASP's, shifted by our DFT code's difference from it on single points in r²SCAN. The HSE06 value comes from the same code and supercells as its levels, with no dispersion forces. The rev-vdW-DF2 value comes from single points in VASP on r²SCAN's structures and spins, at each charge within 0.5 eV of the lowest in r²SCAN. HSE06's and rev-vdW-DF2's formation energies haven't been checked against measurements."], "members": [{"member": "LiNbO3 (R3c)", "r²SCAN": 0.78, "HSE06": 0.81, "rev-vdW-DF2": 1.32}, {"member": "LiTaO3 (R3c)", "r²SCAN": 2.2, "HSE06": 2.06, "rev-vdW-DF2": 2.58}], "agreement": {"margin": 0.1, "all methods": {"on_each_member's_sign": {"agree": 2, "disagree": 0}, "on_each_pair's_order": {"agree": 1, "disagree": 0}}, "HSE06 against r²SCAN": {"on_each_member's_sign": {"agree": 2, "disagree": 0}, "on_each_pair's_order": {"agree": 1, "disagree": 0}, "mean_difference": -0.055, "mean_absolute_difference_as_percent_of_the_mean_size": 5.7, "mean_absolute_difference_in_changes_between_members_as_percent_of_their_mean_size": 12.0}, "rev-vdW-DF2 against r²SCAN": {"on_each_member's_sign": {"agree": 2, "disagree": 0}, "on_each_pair's_order": {"agree": 1, "disagree": 0}, "mean_difference": 0.46, "mean_absolute_difference_as_percent_of_the_mean_size": 30.9, "mean_absolute_difference_in_changes_between_members_as_percent_of_their_mean_size": 11.3}}}]}